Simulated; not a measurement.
{"formula": "RbV3Cl12", "space_group": "P-3", "property": "electric field gradients and quadrupole couplings", "method": {"name": "r²SCAN+U+rVV10 (U = 1 eV on V)", "program": "dft", "known_error": "In our tests on 74 crystals, none a known magnet or with a U, 83 quadrupole couplings lay typically 10% from the measured ones, but small ones can be far off, and in four salts with nearly degenerate d orbitals Fe's Mössbauer splittings were mostly 1.6 to 3 times too large."}, "notes": ["The gradients are for atoms at rest. Vzz is the tensor's principal value of largest size. A coupling is the size of eQVzz/h, for the isotope's tabulated quadrupole moment Q (Stone, IAEA, INDC(NDS)-0833, 2021). A site's number counts its element's sites in the structure's order.", "The gradients are those of the magnetic state, whose order, uneven filling of the orbitals or slight distortion can give a site a gradient or an asymmetry that the structure's symmetry forbids. Where it makes a site's atoms differ, the largest is given. An NQR line leaves out the hyperfine field of that order, which would split it.", "The remaining notes are on the crystal's structure and ground state.", "r²SCAN+U+rVV10 can choose the wrong magnetic order, or give one to a crystal that really has none.", "A U can give moments to a compound with one d electron that really has none, as it does the metal SrVO₃, and VO₂, whose ions really pair.", "With a U, an order of the d orbitals can distort a crystal far more than it really does."], "caution": "Some of these results are doubtful; see the notes after them.", "structure": {"cell": {"a": 12.004, "c": 8.014}, "sites": [["Rb", "2d", "1/3", "2/3", 0.2186], ["V", "6g", 0.094, 0.3732, 0.7427], ["Cl", "6g", 0.0121, 0.5239, 0.2411], ["Cl", "6g", 0.0119, 0.8299, 0.3054], ["Cl", "6g", 0.1939, 0.4038, 0.9803], ["Cl", "6g", 0.2277, 0.7678, 0.541]], "relaxed_in": "r²SCAN+U+rVV10 (U = 1 eV on V)", "starting_structure": "a calculated one from the Alexandria database"}, "values": {"sites": {"Rb": {"Vzz_1e21_V_per_m2": 0.46, "asymmetry": 0.0, "isotope": "87Rb", "quadrupole_coupling_size_MHz": 1.5, "highest_NQR_line_MHz": 0.748}, "V": {"Vzz_1e21_V_per_m2": -3.76, "asymmetry": 0.55, "isotope": "51V", "quadrupole_coupling_size_MHz": 4.73, "highest_NQR_line_MHz": 0.982}, "Cl1": {"Vzz_1e21_V_per_m2": 8.67, "asymmetry": 0.34, "Vzz_axis": "at right angles to c (towards a neighbouring V)", "isotope": "35Cl", "quadrupole_coupling_size_MHz": 17.1, "highest_NQR_line_MHz": 8.73}, "Cl2": {"Vzz_1e21_V_per_m2": 8.23, "asymmetry": 0.51, "Vzz_axis": "towards a neighbouring V", "isotope": "35Cl", "quadrupole_coupling_size_MHz": 16.3, "highest_NQR_line_MHz": 8.47}, "Cl3": {"Vzz_1e21_V_per_m2": 9.45, "asymmetry": 0.51, "Vzz_axis": "towards a neighbouring V", "isotope": "35Cl", "quadrupole_coupling_size_MHz": 18.7, "highest_NQR_line_MHz": 9.73}, "Cl4": {"Vzz_1e21_V_per_m2": 9.62, "asymmetry": 0.44, "Vzz_axis": "towards a neighbouring V", "isotope": "35Cl", "quadrupole_coupling_size_MHz": 19.0, "highest_NQR_line_MHz": 9.8}}}, "ground_state": {"method": "r²SCAN+U+rVV10", "program": "dft", "energy_above_hull_meV_per_atom": 93, "magnetic_order": "ferromagnetic"}, "notes_on_the_results": {"notes": ["By Löwdin's projections, Cl1's p orbital along the axis of Vzz holds 1.68 electrons, and the two across it 1.87 each on average; Cl3's p orbital along the axis of Vzz holds 1.68 electrons, and the two across it 1.88 each on average; Cl4's p orbital along the axis of Vzz holds 1.67 electrons, and the two across it 1.87 each on average. These counts move charge from anions to cations, so they compare only between sites with like neighbours, and to about 0.03 electron. In our tests such counts followed large changes of a gradient, but not always those of about 10%.", "At Rb and V, a coarser mesh of k-points may change the gradient by up to a quarter, or by 0.04 × 10²¹ V/m² where it is small.", "The remaining notes are on the crystal's structure and ground state.", "The crystal's relaxation moved far from the starting structure.", "The crystal's relaxation began in space group P6_3/m with 32 atoms in the primitive cell, and didn't keep that symmetry.", "The electrons with a U may settle in several states, and this is the lowest that a search found in this cell.", "The ground state's Fermi level lies about 0.1 eV above a gap of about 0.3 eV, with 2 electrons between them for every 32 atoms, and about 0.1 eV below a gap of about 1.4 eV, with 4 holes between them for every 32 atoms.", "The crystal comes out as a metal with its U, which suits insulators: a U favours moments, and an order of charges or orbitals that would open a gap can be missed."]}, "run_times": {"this_property": ["r²SCAN+U+rVV10 single point with electric field gradients, 2 runs (32 atoms, spin-polarised): 5.9 min (64 k-points) and 30 min (140 k-points) on 16 vCPUs (AMD EPYC).", "r²SCAN+U+rVV10 single point (32 atoms, 96 k-points, spin-polarised): 29 min on 16 vCPUs (Intel Xeon).", "Together these used 17 vCPU-hours."]}}